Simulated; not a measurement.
{"molecule": "PhSH", "what": "How benzenethiol ionises, takes up an electron and breaks into ions, in the gas", "formula": "C6H6S", "smiles": "Sc1ccccc1", "about": "Each species is calculated as one molecule in vacuum, in its lowest form found. Molecules are chosen to fill series, and some have never been made.", "series": ["The ions of the benzenes PhX, in the gas", "The ions of the thiols RSH, in the gas", "Ions by the loss of H from the benzenes PhX, in the gas", "Ions by the loss of H from the thiols RSH, in the gas", "Ions by the loss of all but Ph from the benzenes PhX, in the gas", "Ions by the loss of SH from the thiols RSH, in the gas"], "method": {"program": "PySCF 2.15.1, with density fitting. Our own code converges most of its orbitals, by direct minimisation, moves the atoms, and does some of its sums in a faster order.", "structures": "Relaxed in ωB97X-D3(BJ) and def2-TZVP (def2-SVP on C and H past 12 atoms), with core potentials beyond Kr, and with diffuse s and p functions for an anion. Differences of its forces gave the harmonic vibrations. Hirshfeld's charges and spins rest on spherical, spin-restricted Hartree–Fock atoms in their ground configurations, with fractional fillings.", "search": "A neutral's shapes, conformers and spins were searched with the learned potential OrbMol-v2, and then with DFT. Each ion was relaxed in its likely spins, first in def2-SVP, from the neutral's structure, from forms that the potential proposed and, with up to 8 atoms, from stretched and bent ones. It's the lowest form that any start reached, even if its bonds changed. Other isomers weren't searched for, and may lie lower.", "energies": "Differences of single points on those structures, with all electrons and scalar relativity (X2C), in x2c-TZVPPall with diffuse s, p and d functions (on H, x2c-TZVPall with a diffuse s). Each electronic state is the lowest found in ωB97X-D3(BJ), and the other methods start from it. Open shells are unrestricted, and so is a singlet where that was found to lower it. The main method is ωB97M-V, whose VV10 term is added after convergence, and B2GP-PLYP is a double hybrid. Each species has the spin that is lowest in ωB97M-V, unless all three other functionals put another lower. PBE0, and r²SCAN more so, tend to spread a hole or an extra electron too widely, which makes such ions too stable. An anion counts only if it holds its electron, in ωB97M-V and at its own structure, since the energy of one that doesn't depends on the basis.", "CCSD(T)": "On BHandHLYP's determinant of the same state, in x2c-QZVPPall with diffuse s to f functions (on H, x2c-TZVPPall with diffuse s and p). The empty orbitals are cut to the natural ones with fillings over about 10⁻⁴, and MP2 adds the rest. The valence is correlated, with the outer core of groups 1 to 12 and the filled d shell of groups 13 and 14. It isn't extrapolated to a complete basis.", "shared_terms": "Every method's value includes the same spin–orbit shift, from two-component X2C with Boettger's screening, in a split-valence basis, with 30% exact and 70% non-collinear Slater exchange, whose spin part is scaled where a transition metal's spin would otherwise change. In tests that scaling itself lowered a state by up to 0.14 eV (2% of an ionisation energy), and which states had it isn't recorded. The shift can also miss much of a degenerate level's lowering, which matters most in small radicals of heavy metals. Adiabatic values and thresholds are for 0 K, with the same unscaled zero-point energies. Vertical ones have none. An affinity is positive where the anion lies below the neutral.", "neutrals_whose_search_was_refined_in_PBE0-D3(BJ)_in_dft": ["Ph", "SH"]}, "checks_against_measurements": ["On 58 measured vertical ionisation energies of main-group molecules (all closed-shell, and mostly halides, hydrides and organics), ωB97M-V is off by a mean of 0.14 eV (1.3%), which passes the limit of 3% that was set beforehand, as do its trends. Its mean signed error is -0.7%, and its largest is 0.64 eV. Its differences between related molecules are 8% off, and 123 of the 123 that are clearly not zero have the right sign. The other methods' mean errors are PBE0-D3(BJ) 2.6% on 58, r²SCAN-D4 3.9% on 58, B2GP-PLYP-D3(BJ) 1.5% on 58, CCSD(T) 0.8% on 57.", "On 34 measured adiabatic ionisation energies of main-group molecules (mostly small hydrides, halides and alkyls, and none of Ga, In, Sn or Zn), ωB97M-V is off by a mean of 0.16 eV (1.6%), which passes the limit of 3% that was set beforehand, as do its trends. Its mean signed error is -1.5%, and its largest is 0.49 eV. Its differences between related molecules are 6% off, and 62 of the 63 that are clearly not zero have the right sign. The other methods' mean errors are PBE0-D3(BJ) 2.0% on 52, r²SCAN-D4 2.6% on 52, B2GP-PLYP-D3(BJ) 1.4% on 52, CCSD(T) 0.7% on 52. Cases that ωB97M-V was probably fitted to don't count for it.", "On 16 measured thresholds of dissociative ionisation (of halomethanes, three hydrides and three carbonyls), ωB97M-V is off by a mean of 0.25 eV (2.1%), which passes the limit of 3% that was set beforehand, as do its trends. It had no case like this one, so this counts as unchecked.", "Vertical affinities and the other thresholds have no check of their own."], "check_of_the_search": "120 of these molecules, of up to 25 atoms, were drawn at random and calculated again from other starts, with twice the search. Of 63 main-group ones, 59 kept their ionisation energies and adiabatic affinity within 0.05 eV (about 0.5% of an ionisation energy), and in 1 a value changed by over 0.2 eV or only one search found the ion. Of 57 with a transition metal, 54 kept their ionisation energies and adiabatic affinity within 0.05 eV (about 0.5% of an ionisation energy), and in none a value changed by over 0.2 eV or only one search found the ion.", "check_in_a_second_code": "Psi4 1.11 repeated ωB97M-V's single points for 56 small molecules drawn at random, from its own first guess and with no search for the electronic state. Of 99 adiabatic ionisation energies and affinities, 88 agree within 0.02 eV (about 0.2% of an ionisation energy, or 1% of an affinity), and 9 differ by over 0.1 eV. In 8 of those Psi4's total energies are the higher, as they would be if it stopped in a higher state. The median difference is 0.3 meV. ", "doubts": ["Some of these results are doubtful; see the notes after them."], "ionisation": {"vertical_ionisation_energy": {"eV": {"ωB97M-V": 8.32, "PBE0-D3(BJ)": 8.19, "r²SCAN-D4": 8.12, "B2GP-PLYP-D3(BJ)": 8.32, "CCSD(T)": 8.43}, "agreement": "They agree on its sign, and span 0.31 eV (4% of ωB97M-V's).", "of_which_eV": {"spin–orbit": 0.0}}, "adiabatic_ionisation_energy": {"eV": {"ωB97M-V": 8.19, "PBE0-D3(BJ)": 8.09, "r²SCAN-D4": 8.03, "B2GP-PLYP-D3(BJ)": 8.22, "CCSD(T)": 8.32}, "agreement": "They agree on its sign, and span 0.29 eV (4% of ωB97M-V's).", "of_which_eV": {"zero-point": 0.01, "spin–orbit": 0.0}}, "the_ion's_relaxation_from_the_neutral's_structure_in_ωB97M-V_eV": -0.14, "the_orbital_that_is_emptied_in_ωB97M-V": {"percent_on": {"C 2p": 55, "S 3p": 43}, "rms_radius_Å": 2.2, "without_that_electron_it_is_a": "doublet"}}, "attachment": {"notes": ["At the neutral's structure, PhSH⁻ isn't bound in these calculations, so no vertical affinity is given.", "No form of PhSH⁻ was found that holds its electron and lies less than 1 eV above PhSH, in ωB97X-D3(BJ) and without zero-point energy."]}, "breaking": {"a_threshold_is": "The least energy that an electron has to bring, for two parts at rest in their lowest forms. An ion can appear later than that, since no barrier or rate of breaking is calculated, and attachment happens only at the molecule's resonances, which aren't calculated either. A negative threshold means that the step gives out energy. To break a bond into neutrals or an ion pair, an electron usually has to excite the molecule first, which can take several eV more than the energy given. Only the breaks that are listed were calculated, and another, such as one within a ligand or the loss of H2 or HX, may need less.", "breaks": [{"parts": [{"species": "C6H5S (SMILES [S]c1ccccc1)", "spins": {"C6H5S (SMILES [S]c1ccccc1)": "doublet", "C6H5S⁺ (from the SMILES [S]c1ccccc1)": "singlet", "C6H5S⁻ (from the SMILES [S]c1ccccc1)": "singlet"}, "in_ωB97M-V_eV": {"adiabatic ionisation energy": 8.41, "adiabatic electron affinity": 2.29}}, {"species": "H", "name": "hydrogen atom", "spins": {"H": "doublet", "H⁺": "singlet", "H⁻": "singlet"}, "in_ωB97M-V_eV": {"adiabatic ionisation energy": 13.45, "adiabatic electron affinity": 0.76}}], "thresholds": [{"bond dissociation energy at 0 K": "PhSH → C6H5S (SMILES [S]c1ccccc1) + H", "eV": {"ωB97M-V": 3.38, "PBE0-D3(BJ)": 3.26, "r²SCAN-D4": 3.27, "B2GP-PLYP-D3(BJ)": 3.37, "CCSD(T)": 3.42}, "agreement": "They agree on its sign, and span 0.16 eV (5% of ωB97M-V's).", "of_which_eV": {"zero-point": -0.25, "spin–orbit": 0.0}}, {"dissociative ionisation": "e⁻ + PhSH → C6H5S⁺ (from the SMILES [S]c1ccccc1) + H + 2 e⁻", "eV": {"ωB97M-V": 11.79, "PBE0-D3(BJ)": 11.67, "r²SCAN-D4": 11.65, "B2GP-PLYP-D3(BJ)": 11.67, "CCSD(T)": 11.82}, "agreement": "They agree on its sign, and span 0.17 eV (1% of ωB97M-V's).", "of_which_eV": {"zero-point": -0.25, "spin–orbit": 0.0}, "dissociation_energy_of_PhSH⁺_into_these_in_ωB97M-V_eV": 3.6}, {"dissociative ionisation": "e⁻ + PhSH → C6H5S (SMILES [S]c1ccccc1) + H⁺ + 2 e⁻", "eV": {"ωB97M-V": 16.83, "PBE0-D3(BJ)": 16.9, "r²SCAN-D4": 16.88, "B2GP-PLYP-D3(BJ)": 16.94, "CCSD(T)": 17.02}, "agreement": "They agree on its sign, and span 0.19 eV (1% of ωB97M-V's).", "of_which_eV": {"zero-point": -0.25, "spin–orbit": 0.0}, "dissociation_energy_of_PhSH⁺_into_these_in_ωB97M-V_eV": 8.64}, {"dissociative attachment": "e⁻ + PhSH → C6H5S⁻ (from the SMILES [S]c1ccccc1) + H", "eV": {"ωB97M-V": 1.09, "PBE0-D3(BJ)": 1.03, "r²SCAN-D4": 1.0, "B2GP-PLYP-D3(BJ)": 1.01, "CCSD(T)": 1.06}, "agreement": "They agree on its sign, and span 0.09 eV (8% of ωB97M-V's).", "of_which_eV": {"zero-point": -0.29, "spin–orbit": 0.0}}, {"dissociative attachment": "e⁻ + PhSH → C6H5S (SMILES [S]c1ccccc1) + H⁻", "eV": {"ωB97M-V": 2.62, "PBE0-D3(BJ)": 2.68, "r²SCAN-D4": 2.59, "B2GP-PLYP-D3(BJ)": 2.86, "CCSD(T)": 2.69}, "agreement": "They agree on its sign, and span 0.27 eV (10% of ωB97M-V's).", "of_which_eV": {"zero-point": -0.25, "spin–orbit": 0.0}}, {"ion pair": "e⁻ + PhSH → C6H5S⁺ (from the SMILES [S]c1ccccc1) + H⁻ + e⁻", "eV": {"ωB97M-V": 11.02, "PBE0-D3(BJ)": 11.09, "r²SCAN-D4": 10.97, "B2GP-PLYP-D3(BJ)": 11.16, "CCSD(T)": 11.1}, "agreement": "They agree on its sign, and span 0.19 eV (2% of ωB97M-V's).", "of_which_eV": {"zero-point": -0.25, "spin–orbit": 0.0}}]}, {"parts": [{"species": "Ph", "name": "phenyl radical", "spins": {"Ph": "doublet", "Ph⁺": "singlet", "Ph⁻": "singlet"}, "in_ωB97M-V_eV": {"adiabatic ionisation energy": 8.08, "adiabatic electron affinity": 1.12}}, {"species": "SH", "name": "sulfanyl radical", "spins": {"SH": "doublet", "SH⁺": "triplet", "SH⁻": "singlet"}, "in_ωB97M-V_eV": {"adiabatic ionisation energy": 10.39, "adiabatic electron affinity": 2.27}}], "thresholds": [{"bond dissociation energy at 0 K": "PhSH → Ph + SH", "eV": {"ωB97M-V": 3.74, "PBE0-D3(BJ)": 3.69, "r²SCAN-D4": 3.53, "B2GP-PLYP-D3(BJ)": 3.7, "CCSD(T)": 3.71}, "agreement": "They agree on its sign, and span 0.21 eV (6% of ωB97M-V's).", "of_which_eV": {"zero-point": -0.18, "spin–orbit": -0.03}}, {"dissociative ionisation": "e⁻ + PhSH → Ph⁺ + SH + 2 e⁻", "eV": {"ωB97M-V": 11.82, "PBE0-D3(BJ)": 11.93, "r²SCAN-D4": 11.77, "B2GP-PLYP-D3(BJ)": 11.87, "CCSD(T)": 11.94}, "agreement": "They agree on its sign, and span 0.17 eV (1% of ωB97M-V's).", "of_which_eV": {"zero-point": -0.23, "spin–orbit": -0.03}, "dissociation_energy_of_PhSH⁺_into_these_in_ωB97M-V_eV": 3.63}, {"dissociative ionisation": "e⁻ + PhSH → Ph + SH⁺ + 2 e⁻", "eV": {"ωB97M-V": 14.13, "PBE0-D3(BJ)": 14.04, "r²SCAN-D4": 13.9, "B2GP-PLYP-D3(BJ)": 13.99, "CCSD(T)": 14.05}, "agreement": "They agree on its sign, and span 0.23 eV (2% of ωB97M-V's).", "of_which_eV": {"zero-point": -0.18, "spin–orbit": 0.0}, "dissociation_energy_of_PhSH⁺_into_these_in_ωB97M-V_eV": 5.94}, {"dissociative attachment": "e⁻ + PhSH → Ph⁻ + SH", "eV": {"ωB97M-V": 2.62, "PBE0-D3(BJ)": 2.77, "r²SCAN-D4": 2.67, "B2GP-PLYP-D3(BJ)": 2.64, "CCSD(T)": 2.59}, "agreement": "They agree on its sign, and span 0.18 eV (7% of ωB97M-V's).", "of_which_eV": {"zero-point": -0.24, "spin–orbit": -0.03}}, {"dissociative attachment": "e⁻ + PhSH → Ph + SH⁻", "eV": {"ωB97M-V": 1.48, "PBE0-D3(BJ)": 1.49, "r²SCAN-D4": 1.32, "B2GP-PLYP-D3(BJ)": 1.52, "CCSD(T)": 1.46}, "agreement": "They agree on its sign, and span 0.20 eV (14% of ωB97M-V's).", "of_which_eV": {"zero-point": -0.18, "spin–orbit": 0.0}}, {"ion pair": "e⁻ + PhSH → Ph⁺ + SH⁻ + e⁻", "eV": {"ωB97M-V": 9.56, "PBE0-D3(BJ)": 9.74, "r²SCAN-D4": 9.56, "B2GP-PLYP-D3(BJ)": 9.69, "CCSD(T)": 9.7}, "agreement": "They agree on its sign, and span 0.18 eV (2% of ωB97M-V's).", "of_which_eV": {"zero-point": -0.23, "spin–orbit": 0.0}}]}], "notes": ["In ωB97M-V the lowest dissociative ionisation here is e⁻ + PhSH → C6H5S⁺ (from the SMILES [S]c1ccccc1) + H + 2 e⁻, at 11.79 eV. It's the lowest in the other methods too.", "In ωB97M-V the lowest dissociative attachment here is e⁻ + PhSH → C6H5S⁻ (from the SMILES [S]c1ccccc1) + H, at 1.09 eV. It's the lowest in the other methods too."]}, "structures": [{"species": "PhSH", "spin": "singlet", "starts_relaxed": {"by the learned potential": 24, "by DFT": 2}, "in_ωB97X-D3(BJ)": {"parts": [{"part": "SH", "count": 1, "distances_Å": {"C–S": 1.766, "S–H": 1.34}, "Hirshfeld_charge_e": 0.02}, {"part": "C", "count": 1, "Hirshfeld_charge_e": -0.03}, {"part": "CH", "count": 4, "distances_Å": {"C–C": 1.4, "C–H": 1.093}, "Hirshfeld_charge_e": -0.01}, {"part": "CH", "count": 1, "distances_Å": {"C–C": [1.394, 1.401], "C–H": 1.094}, "Hirshfeld_charge_e": 0.0}], "zero_point_energy_eV": 2.744, "atoms_Å": "S 0.000 0.000 0.000; C -1.744 -0.183 0.211; C -2.548 0.809 0.783; C -3.921 0.601 0.923; C -4.504 -0.594 0.498; C -3.700 -1.583 -0.073; C -2.328 -1.383 -0.218; H 0.093 1.249 0.477; H -2.102 1.748 1.122; H -4.539 1.385 1.370; H -5.579 -0.753 0.610; H -4.145 -2.523 -0.412; H -1.703 -2.160 -0.667"}}, {"species": "PhSH⁺", "spin": "doublet", "⟨S²⟩_in_ωB97M-V": 0.78, "starts_relaxed": {"by the learned potential": 32, "by DFT": 2}, "in_ωB97X-D3(BJ)": {"parts": [{"part": "SH", "count": 1, "distances_Å": {"C–S": 1.688, "S–H": 1.348}, "Hirshfeld_charge_e": 0.41, "Hirshfeld_spin": 0.42}, {"part": "C", "count": 1, "Hirshfeld_charge_e": 0.03, "Hirshfeld_spin": 0.13}, {"part": "CH", "count": 1, "distances_Å": {"C–C": 1.432, "C–H": 1.093}, "Hirshfeld_charge_e": 0.09, "Hirshfeld_spin": 0.12}, {"part": "CH", "count": 1, "distances_Å": {"C–C": 1.376, "C–H": 1.093}, "Hirshfeld_charge_e": 0.1, "Hirshfeld_spin": -0.02}, {"part": "CH", "count": 1, "distances_Å": {"C–C": 1.414, "C–H": 1.094}, "Hirshfeld_charge_e": 0.16, "Hirshfeld_spin": 0.25}, {"part": "CH", "count": 1, "distances_Å": {"C–C": 1.411, "C–H": 1.093}, "Hirshfeld_charge_e": 0.1, "Hirshfeld_spin": -0.03}, {"part": "CH", "count": 1, "distances_Å": {"C–C": [1.377, 1.434], "C–H": 1.094}, "Hirshfeld_charge_e": 0.11, "Hirshfeld_spin": 0.13}], "zero_point_energy_eV": 2.752, "atoms_Å": "S 0.000 0.000 0.000; C -1.657 0.285 0.153; C -2.203 1.258 1.049; C -3.567 1.425 1.110; C -4.413 0.638 0.293; C -3.885 -0.324 -0.595; C -2.522 -0.507 -0.672; H 0.435 0.903 0.902; H -1.539 1.859 1.676; H -4.000 2.163 1.789; H -5.496 0.780 0.350; H -4.556 -0.920 -1.217; H -2.091 -1.247 -1.353"}}], "notes_on_the_results": {"doubts": ["The methods disagree on the spin of C6H5S⁺ (from the SMILES [S]c1ccccc1): the triplet is lower in PBE0-D3(BJ) and r²SCAN-D4, by up to 0.07 eV. The relaxed C6H5S⁺ (from the SMILES [S]c1ccccc1) is taken as the singlet in every method.", "In the reference determinant of CCSD(T), C6H5S⁺ (from the SMILES [S]c1ccccc1) is a mixture of spins (⟨S²⟩ is 0.48, against 0.00 for a pure singlet), which makes CCSD(T) less sure."]}, "run_times": ["search over shapes, conformers and spins, with the learned potential OrbMol-v2, 2 runs (12 to 13 atoms): 15 to 23 s each on 4 vCPUs (AMD EPYC).", "ωB97X-D3(BJ) relaxations of a neutral species, with its vibrations, and its single points in four functionals and with spin–orbit coupling, and its ions at that structure, its Hartree–Fock orbitals and its dipole in small fields, in PySCF, 2 runs (12 to 13 atoms): 328 to 1,167 s each on 8 vCPUs (AMD EPYC).", "CCSD(T) in a quadruple-zeta basis, in PySCF, 9 runs (12 to 13 atoms): 262 to 2,082 s each on 16 vCPUs (AMD EPYC, Intel Xeon).", "search over the ions' shapes, conformers and spins, with the learned potential OrbMol-v2, 3 runs (11 to 13 atoms): 35 to 55 s each on 4 vCPUs (AMD EPYC).", "ωB97X-D3(BJ) relaxations of a cation, with its vibrations, and its single points in four functionals and with spin–orbit coupling, in PySCF, 2 runs (12 to 13 atoms): 295 to 931 s each on 8 vCPUs (AMD EPYC, Intel Xeon).", "ωB97X-D3(BJ) relaxations of an anion, in PySCF (13 atoms): 456 s on 8 vCPUs (Intel Xeon).", "ωB97X-D3(BJ) relaxations of an anion, with its vibrations, and its single points in four functionals and with spin–orbit coupling, in PySCF (12 atoms): 1,157 s on 8 vCPUs (AMD EPYC).", "ωB97X-D3(BJ) relaxations of a neutral species, with its vibrations, and its single points in four functionals and with spin–orbit coupling, and its ions at that structure, its Hartree–Fock orbitals and its dipole in small fields, in PySCF, 3 runs (1 to 11 atoms): 6 to 1,164 s each on 4 vCPUs (AMD EPYC).", "CCSD(T) in a quadruple-zeta basis, in PySCF, 6 runs (1 to 2 atoms): 4 to 18 s each on 4 vCPUs (AMD EPYC).", "ωB97X-D3(BJ) relaxations of a cation, with its vibrations, and its single points in four functionals and with spin–orbit coupling, in PySCF, 3 runs (1 to 11 atoms): 4 to 620 s each on 4 vCPUs (AMD EPYC).", "ωB97X-D3(BJ) relaxations of an anion, with its vibrations, and its single points in four functionals and with spin–orbit coupling, in PySCF, 3 runs (1 to 11 atoms): 4 to 691 s each on 4 vCPUs (AMD EPYC, Intel Xeon).", "CCSD(T) in a quadruple-zeta basis, in PySCF, 6 runs (11 atoms): 66 to 572 s each on 8 vCPUs (AMD EPYC)."]}